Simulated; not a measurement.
{"material": "amorphous Hf₆₀La₄₀ oxynitride with 46% N", "nominal_atomic_percent": {"Hf": 24.36, "La": 16.24, "N": 27.33, "O": 32.08}, "how_its_cells_were_made": "The learned potential PET-MAD-S 1.6 cooled 6 melts of about 99 atoms (starting temperature 4400 to 4500 K) at 97 to 99 K/ps, with its pressure corrected to DFT's, to 45% of their starting temperature, and then to 300 K in a few ps. VASP, in r²SCAN+rVV10 without spin, then relaxed each glass's atoms and volume at 0 K. Springs kept the hot anions from pairing. So fast a quench leaves more disorder than a real glass has, and the composition may really crystallise or unmix.", "cell": "Number 1 of 6. One cell's values scatter about the glass's.", "atoms_in_the_cell": {"Hf": 25, "La": 16, "N": 28, "O": 32}, "structure": {"method": "A learned potential's quench, last relaxed in r²SCAN+rVV10 by our DFT code.", "cubic_cell_side_angstrom": 11.544, "positions_angstrom": {"Hf": [[5.72, 9.79, 2.07], [4.94, 2.43, 10.31], [6.04, 10.87, 7.31], [1.53, 9.58, 1.95], [10.32, 7.34, 1.48], [1.15, 2.77, 9.62], [3.44, 8.69, 7.59], [11.21, 1.65, 4.07], [8.88, 3.77, 3.05], [6.41, 0.48, 4.47], [3.38, 11.4, 9.06], [10.59, 2.85, 6.74], [1.01, 6.51, 10.71], [11.0, 4.29, 0.83], [10.94, 1.17, 1.06], [2.6, 1.03, 0.34], [3.17, 0.43, 3.57], [3.2, 4.73, 0.37], [10.84, 8.56, 7.59], [3.91, 8.98, 4.2], [7.9, 1.07, 1.48], [7.22, 6.96, 2.97], [0.85, 8.33, 4.73], [9.11, 11.4, 7.09], [6.1, 11.19, 10.34]], "La": [[8.89, 1.74, 9.98], [0.26, 10.13, 10.36], [3.55, 2.56, 6.44], [6.9, 3.32, 7.24], [9.25, 9.83, 3.86], [3.81, 8.7, 11.11], [5.26, 5.81, 9.34], [5.22, 3.55, 3.24], [9.81, 6.02, 5.22], [1.4, 5.43, 7.26], [8.23, 8.69, 10.58], [5.59, 6.53, 5.85], [9.29, 5.72, 9.04], [7.51, 4.67, 0.22], [1.68, 5.24, 3.47], [1.02, 11.28, 6.49]], "N": [[3.24, 6.38, 10.73], [7.64, 10.77, 5.72], [10.55, 0.67, 5.76], [6.71, 1.46, 11.38], [4.16, 0.28, 10.98], [4.86, 9.83, 8.85], [7.57, 11.07, 8.74], [10.69, 10.47, 8.16], [10.33, 4.82, 7.17], [2.94, 2.85, 10.87], [6.2, 9.62, 0.06], [10.42, 5.89, 11.24], [0.0, 8.35, 2.81], [1.28, 5.17, 0.9], [11.14, 2.48, 10.92], [1.99, 10.12, 4.08], [5.54, 8.05, 3.13], [10.17, 3.31, 4.71], [10.17, 5.34, 2.52], [0.93, 2.64, 7.56], [10.5, 8.7, 5.59], [0.95, 11.34, 0.99], [3.57, 9.68, 1.77], [9.07, 2.84, 1.25], [4.92, 10.85, 3.78], [4.73, 9.04, 6.1], [8.54, 8.1, 2.01], [7.18, 4.9, 2.64]], "O": [[3.8, 6.75, 7.64], [9.0, 1.89, 7.62], [2.31, 9.65, 9.24], [9.14, 7.89, 8.36], [5.57, 4.16, 5.48], [2.58, 4.39, 5.47], [4.46, 1.72, 4.47], [1.44, 8.39, 0.17], [10.05, 0.52, 2.84], [0.5, 6.34, 5.25], [7.73, 7.06, 4.83], [3.22, 0.22, 7.09], [10.32, 8.7, 11.42], [3.4, 1.66, 2.03], [0.23, 2.6, 2.24], [4.87, 3.57, 8.57], [2.7, 7.35, 4.22], [1.52, 8.78, 6.74], [7.25, 2.03, 3.3], [7.82, 3.74, 9.56], [6.83, 5.67, 7.54], [5.2, 0.97, 8.79], [0.37, 7.31, 8.9], [3.7, 4.93, 2.29], [7.21, 6.6, 10.51], [5.27, 4.21, 11.32], [1.64, 1.37, 4.65], [9.32, 0.18, 0.24], [1.21, 4.79, 9.53], [7.34, 11.02, 2.69], [1.64, 0.68, 9.82], [6.02, 1.18, 6.38]]}}, "density": {"method": "The volume that VASP's r²SCAN+rVV10 gave after the learned potential's quench.", "known_error": "It was 4% from the measured density (root mean square) in 45 oxide glasses and dense films.", "g_per_cm3": 8.19}, "thermal_conductivity": {"method": "Calculated by the harmonic theory of Allen and Feldman, in r²SCAN+rVV10 without spin, by our plane-wave PAW DFT code. That relaxed the cell's atoms again at its volume, to 0.003 eV/Å, and found its force constants by perturbation theory, at 500 eV and Γ. They were interpolated to 4×4×4 wavevectors, with the long-ranged forces of the Born charges. A mode's diffusivity sums its couplings to the others by the heat flux, and we gave that sum's delta function a Gaussian's standard deviation of 0.94 meV, which is four spacings of the lower half of the modes. The modes have Bose–Einstein statistics, and the structure is frozen at every temperature. Anharmonicity, the long free paths of sound waves, any electrons' heat and a film's interfaces are left out.", "known_error": "It usually reads low, and it failed its check on films. For about 55 bulk oxide glasses at room temperature, it gave a median 0.8 of the measured value, and 0.65 to 1.1 for eight in ten. About a quarter of those were measured as diffusivities, which we multiplied by our own heat capacities. For 19 oxide and nitride films the median was 0.8 too, but that range was 0.5 to 1.6, and it predicted the changes between one laboratory's films no better than assuming none. In–Zn and In–Ga–Zn oxides read 0.45 to 0.75, and no oxide of Hf or Zr could be checked. Other temperatures are nearly unchecked, and the cold values can be much lower still, as Si₃N₄'s was at 100 K.", "cautions": ["Some of these results are doubtful; see the notes after them."], "at_300_k_w_per_m_k": 0.75, "along_x_y_and_z_at_300_k_w_per_m_k": [0.746, 0.674, 0.829], "by_temperature_w_per_m_k": {"100 K": 0.417, "150 K": 0.544, "200 K": 0.637, "250 K": 0.703, "300 K": 0.75, "400 K": 0.807, "500 K": 0.838, "600 K": 0.857}, "notes_on_the_results": {"cautions": ["In this cell, some interpolated modes away from Γ are imaginary, and are left out."]}}, "dielectric_response": {"method": "Perturbation theory in r²SCAN+rVV10 by our DFT code, on a shifted 2×2×2 mesh, with the ions' part from the harmonic modes at Γ. One soft mode can dominate that part in a cell.", "known_error": "These weren't themselves checked against measurements. In 356 oxide cells both constants were a median 2% above those of a method in VASP, whose static constant erred by about 25% against measured oxides. That one was 1.6 to 1.8 times too high for five of nine films with much La or Zr, and only 0.4 to 0.6 of the four highest measured constants, those of Nb₂O₅, SrTa₂O₆, LaLuO₃ and a bismuth borate.", "electronic_dielectric_constant": 5.58, "static_dielectric_constant": 28.4, "mean_born_charges_e": {"Hf": 4.44, "La": 4.23, "N": -3.28, "O": -2.72}}, "run_times": ["r²SCAN+rVV10 relaxation, perturbation theory with a field and Allen–Feldman sums in our DFT code (101 atoms): 1,049 s on 16 vCPUs (AMD EPYC)."]}